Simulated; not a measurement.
{"step": "Si–H + H on an anion → bare Si + H₂, in a cell of charge +1", "site": "a dangling bond on Si, backed by two Si and one Ge (a centre of the Pb family)", "place": "0.9 Å into the Si₀.₇₅Ge₀.₂₅ from interface 1, strained Si₀.₇₅Ge₀.₂₅(001) under SiO₂", "stack": "SiO₂ on strained Si₀.₇₅Ge₀.₂₅(001)", "series": ["H that takes the H off one passivated site (at H106, a dangling bond on Si, backed by two Si and one Ge (a centre of the Pb family)) in a stack of SiO₂ on strained Si₀.₇₅Ge₀.₂₅(001), by that H", "the step X–H + H on an anion → bare X + H₂, in a cell of charge +1 (X is the site's own atom), at the dangling bonds in a stack of SiO₂ on strained Si₀.₇₅Ge₀.₂₅(001)", "X–H + H on an anion → bare X + H₂, in a cell of charge +1 (X is the site's own atom), at the dangling bond that H106 leaves in a stack of SiO₂ on Si(001) (model 3), and in stacks of the same bonding, by the channel's share of Ge"], "model": "The clean cell has 208 atoms and is 10.9 × 10.9 Å in the plane. It repeats 18 Å of Si₀.₇₅Ge₀.₂₅ and 12 Å of amorphous SiO₂, with no vacuum. In the plane the Si₀.₇₅Ge₀.₂₅ has r²SCAN's lattice constant of Si (a = 5.444 Å). The alloy is ordered, but its atoms that bond to the film's anions are all Si, and so are those that bear H. Its band edges are those of a 16-atom cell of another order, which in r²SCAN lay within 0.06 eV (about 10% of the gap) of the mean of six random 64-atom ones. The film is one small, fully bonded network of about 2.2 g/cm³, which stands in for the glass. The channel's atoms with one, two and three bonds to O number 2, 5 and 2 at interface 1, and 2, 5 and 0 at interface 2. The cell has the bonds of a model of SiO₂ on Si(001). That is one of 48 networks that were annealed by switching bonds under a model of springs, with six H atoms on chosen sorts of site. The learned potential PET-MAD relaxed the lowest, and r²SCAN chose among eight for a low energy, a clean gap, a small field in the channel and a usual density. The cell was aged until 47 anneals and pushes with PET-MAD proposed nothing that r²SCAN put 0.01 eV lower. r²SCAN then relaxed its atoms and its period. A real interface has many local structures, and this is only one. The disorder of so small a cell leaves a built-in field of about 0.5 V/nm in the film, in HSE06, which shifts its levels with depth. The alloy's order has two planes of pure Si and two of half Ge in turn, which a trend with depth will follow. The three planes beside interface 2 have no Ge.", "method": "Plane-wave PAW DFT in our DFT code, with waves that fade out about a cutoff of 510 eV and end at 561, the one k-point (¼, ¼, ¼) and 0.01 eV of Gaussian smearing. A model of springs sketched routes for this step, with its possible partners and the sides from which they meet. A learned potential followed those, and proposed 4 routes. The meta-GGA r²SCAN took a single point at each one's top, and relaxed the ends of the lowest 3, with all atoms free in a fixed lattice. It ran a climbing-image nudged elastic band of five inner images on 1 of them. The screened hybrid HSE06 then relaxed that route's ends and band again. The values in the double range-separated hybrid HISS are single points on HSE06's structures. A charge's periodic images are removed by this study's own solution of Komsa and Pasquarello's model for layered dielectrics. A band edge is the bulk's in the same functional, lined up by the potential in its layer. Every functional's start, top and end were solved with a search for lower electronic states. This is one step at one site of one model, and another mechanism can be lower. The energies have no vibrations, tunnelling or temperature.", "known_errors": "Against 10 measured activation energies of H₂'s reaction with dangling bonds and of the H's loss, with zero-point terms, HSE06 was 0.35 eV off on average (16% of their size). That missed our marks, but beat predicting no change between like cases. The others' mean misses were: HISS 0.36 eV (17%), r²SCAN 0.39 eV (18%). At the Si and Ge of a channel, its barriers counted from H₂ in the gas were on average 0.33 eV too low (21%), and its energies to free an H atom 0.48 eV too high (18%). Some of the measured barriers count from H₂ dissolved in the oxide, which could move that first error by 0.1 eV (6%) either way. Those are all in Si, SiGe, SiC or SiO₂, and no other material's, passivant's or step's energy was checked. In 162 cases drawn at random, a wider search from another seed found a top over 0.1 eV lower in r²SCAN for 11, by up to 1.05 eV (65% of its barrier). In 124 cases, VASP's r²SCAN barrier on the same structures differed by 0.01 eV on average (0.9%). A site alone was relaxed once from the clean stack's structure, with no search for lower forms. ", "notes": ["In HSE06 the program warned that an end may lie above its minimum, which would make the barrier from it too low.", "In r²SCAN another route's start, with the reactants placed otherwise, lies 0.22 eV under this one's, so the barrier from there is that much higher.", "In r²SCAN the end is lower with more unpaired spins than the path had, and has that state's energy, without a relaxation of its own."], "conventions": "The reaction energy is the end's less the start's. Each is this route's own local minimum, with the reactants or the products side by side, and their lowest form can lie well under it. Atoms keep their numbers in the clean stack, but for added ones and the site's own H, which follow those, and z runs across the layers. Each near atom is given in one periodic image, so a bond may cross the cell's edge. An IAO charge is an atom's charge in our DFT code's intrinsic atomic orbitals. This thin cell's gap is wider than the bulk's, so it can hold a carrier on atoms that it would leave in a thick layer.", "bonds_in_HSE06": {"broken": ["Si100–H209", "O107–H210"], "formed": ["H209–H210"]}, "barrier_eV": {"HSE06": 0.65, "HISS": 0.75, "r²SCAN": 0.54}, "reverse_barrier_eV": {"HSE06": 0.14, "HISS": 0.12, "r²SCAN": 0.34}, "reaction_energy_eV": {"HSE06": 0.51, "HISS": 0.64, "r²SCAN": 0.2}, "eV over the neutral dangling bond alone, H₂ in the gas and a hole at the valence edge of Si₀.₇₅Ge₀.₂₅": {"start": {"HSE06": -0.26, "HISS": -0.48, "r²SCAN": 0.13}, "top": {"HSE06": 0.39, "HISS": 0.27, "r²SCAN": 0.66}, "end": {"HSE06": 0.25, "HISS": 0.16, "r²SCAN": 0.33}}, "agreement_of_the_functionals": {"spread_of_the_barrier": "0.21 eV, or 32% of HSE06's barrier", "all_give_the_reaction_energy_one_sign": true}, "paths": {"HSE06": {"distance_along_it_angstrom": [0.0, 0.77, 1.88, 3.01, 3.5, 4.47, 5.67], "uncorrected_energy_eV": [0.0, 0.65, 0.54, 0.54, 0.56, 0.54, 0.54], "lengths_angstrom": {"Si100–H209": [1.51, 1.7, 2.19, 2.89, 2.88, 2.74, 2.81], "O107–H210": [0.99, 1.51, 2.35, 2.99, 2.74, 3.43, 3.76], "H209–H210": [1.58, 0.88, 0.76, 0.75, 0.75, 0.75, 0.75]}}, "r²SCAN": {"distance_along_it_angstrom": [0.0, 0.74, 1.77, 2.9, 3.97, 4.82, 5.95], "uncorrected_energy_eV": [0.0, 0.53, 0.4, 0.32, 0.3, 0.3, 0.28], "lengths_angstrom": {"Si100–H209": [1.51, 1.71, 2.2, 2.88, 3.35, 2.88, 3.01], "O107–H210": [0.99, 1.52, 2.29, 2.92, 3.42, 3.75, 4.15], "H209–H210": [1.58, 0.87, 0.76, 0.75, 0.75, 0.75, 0.74]}}}, "hydrogen's_vibrations_in_r²SCAN": {"moving_atoms_with_all_others_held": ["H209", "H210"], "harmonic_modes_per_cm": {"start": [547, 629, 710, 1144, 2002, 3093], "top": ["415i", 421, 821, 950, 1390, 2427], "end": [146, 181, 241, 366, 424, 4372]}, "zero_point_energy_to_add_eV": {"barrier": {"H": -0.131, "D": -0.093}, "reverse_barrier": {"H": 0.017, "D": 0.012}, "reaction_energy": {"H": -0.148, "D": -0.105}}}, "rates": {"about": "Estimates as (kT/h) exp(−barrier/kT), with any zero-point term above, and with no entropy or tunnelling. They are for atoms that already lie as at that end, so the supply of a reactant isn't in them. A barrier under 0.15 eV has none, nor has a path with no top between its ends, or an end that is held or that lies over a dip. The isotope ratio is from the harmonic partition functions of the modes above. An error of 0.1 eV is a factor of 18 at 125 °C, and of 6 at 400 °C.", "forward at 125 °C": {"log10_per_second": {"HSE06": 6.3, "HISS": 5.1, "r²SCAN": 7.7}, "spread_in_decades": 2.6, "rate_over_that_with_D_for_every_moving_H": 3.2}, "forward at 400 °C": {"log10_per_second": {"HSE06": 9.3, "HISS": 8.5, "r²SCAN": 10.1}, "spread_in_decades": 1.6, "rate_over_that_with_D_for_every_moving_H": 2.1}, "reverse at 125 °C": {"log10_per_second": {"HSE06": 10.9, "r²SCAN": 8.4}, "spread_in_decades": 2.5, "rate_over_that_with_D_for_every_moving_H": 1.9}, "reverse at 400 °C": {"log10_per_second": {"HSE06": 12.0, "r²SCAN": 10.5}, "spread_in_decades": 1.5, "rate_over_that_with_D_for_every_moving_H": 1.9}}, "electrons_in_HSE06": {"gap of Si₀.₇₅Ge₀.₂₅, eV": 0.91, "start": {"iao_charges": {"H209": -0.12, "H210": 0.4, "Si100": 0.05, "O107": -0.72}}, "top": {"iao_charges": {"H209": -0.03, "H210": 0.23, "Si100": 0.16, "O107": -0.85}}, "end": {"iao_charges": {"H209": -0.03, "H210": 0.04, "Si100": 0.18, "O107": -0.91}, "localised orbitals over the valence edge of Si₀.₇₅Ge₀.₂₅": [{"eV": 0.17, "spin": "both", "filling": 0.0, "largest_shares": {"Si100": 0.42}}]}}, "ends_in_HSE06": {"start": [{"atom": "H209", "bonds_angstrom": {"Si100": 1.511}}, {"atom": "H210", "bonds_angstrom": {"O107": 0.986}}, {"atom": "Si100", "bonds_angstrom": {"H209": 1.511, "Si105": 2.31, "Si92": 2.318, "Ge93": 2.393}, "bond_angles_degrees": [101.3, 106.8, 109.2, 109.2, 114.0, 115.8]}, {"atom": "O107", "bonds_angstrom": {"H210": 0.986, "Si97": 1.741, "Si89": 1.754}, "bond_angles_degrees": [109.8, 116.1, 128.2]}], "end": [{"atom": "H209", "bonds_angstrom": {"H210": 0.747}}, {"atom": "H210", "bonds_angstrom": {"H209": 0.747}}, {"atom": "Si100", "bonds_angstrom": {"Si92": 2.281, "Si105": 2.29, "Ge93": 2.347}, "bond_angles_degrees": [106.3, 123.0, 123.1]}, {"atom": "O107", "bonds_angstrom": {"Si97": 1.624, "Si89": 1.639}, "bond_angles_degrees": [128.4]}]}, "near_atoms_in_HSE06_angstrom": {"start": {"H210": [-0.5, 0.3, -0.33], "H209": [0.67, -0.27, 0.57], "O107": [-1.29, 0.79, -0.67], "Si100": [1.63, -1.22, -0.1], "Si97": [-1.6, 2.17, 0.35], "O108": [-0.06, 2.65, 0.23], "Si89": [-2.43, -0.14, -1.62], "O197": [-2.07, 1.41, 1.67], "Si92": [0.43, -2.67, -1.47], "Si83": [-0.93, -1.38, -2.87], "Si90": [0.67, 3.08, -1.25], "Ge93": [3.22, 0.12, -1.27], "Si82": [1.83, 1.51, -2.62], "O196": [-3.25, -1.85, 1.22], "Si105": [2.96, -2.22, 1.49], "O190": [-1.27, -3.6, 1.28], "Si104": [-3.9, -1.1, -0.08], "O192": [-1.68, 0.0, 3.81], "O174": [3.54, -0.92, 2.31], "Si99": [-0.56, -4.24, -0.03], "O172": [2.27, 0.91, 3.86], "O200": [2.37, -3.24, 2.63], "Si86": [-3.61, 1.41, -2.9], "Si102": [-3.21, 3.72, -0.24], "O204": [-2.22, -2.63, 3.48], "Si135": [3.26, -0.36, 3.82], "Si84": [1.91, -3.92, -2.8], "O206": [2.56, -1.57, 4.64], "Ge103": [4.54, -3.63, 0.38]}, "top, those over 0.1 Å from the start": {"H210": [0.0, 0.0, 0.0], "O107": [-1.18, 0.71, -0.62], "Si100": [1.69, -1.31, -0.24], "Si97": [-1.54, 2.05, 0.32], "Si89": [-2.33, -0.1, -1.54]}, "end, those over 0.1 Å from the start": {"H210": [0.27, -0.56, 2.36], "H209": [0.25, -1.2, 1.97], "O107": [-1.25, 0.89, -0.76], "Si100": [1.88, -1.43, -0.31], "Si97": [-1.53, 2.07, 0.31], "Si89": [-2.33, -0.05, -1.55]}}, "in_a_second_code_eV": {"about": "r²SCAN single points on the same structures, over the start and uncorrected.", "VASP 6.6.1": {"top": 0.54, "end": 0.29}, "our DFT code": {"top": 0.53, "end": 0.28}}, "run_times": ["r²SCAN relaxation in our DFT code (208 atoms): 37 s on 16 vCPUs (AMD EPYC).", "r²SCAN single point with a search for lower states in our DFT code, 5 runs (207 to 209 atoms): 90 to 408 s each on 16 vCPUs (AMD EPYC, Intel Xeon).", "searches for saddles and their ends with a learned potential, and not DFT (209 atoms): 27 s on one shared H100.", "r²SCAN single point in our DFT code, 4 runs (209 atoms): 23 to 34 s each on 16 vCPUs (AMD EPYC).", "r²SCAN relaxation of a reaction's end in our DFT code, 7 runs (207 to 209 atoms): 59 to 212 s each on 16 vCPUs (AMD EPYC).", "r²SCAN elastic band in our DFT code (209 atoms): 780 s on 16 vCPUs (Intel Xeon).", "HSE06 relaxation in our DFT code (208 atoms): 221 s on 16 vCPUs (AMD EPYC).", "HSE06 single point with a search for lower states in our DFT code, 2 runs (207 to 208 atoms): 31 to 34 s each on one H100.", "HSE06 relaxation of a reaction's end in our DFT code, 3 runs (207 to 209 atoms): 12 to 19 s each on one H200.", "HSE06 elastic band in our DFT code (209 atoms): 80 s on one H200.", "HSE06 single point with a search for lower states in our DFT code, 3 runs (209 atoms): 26 to 30 s each on one H200.", "HISS single point with a search for lower states in our DFT code, 5 runs (207 to 209 atoms): 42 to 58 s each on one H200.", "r²SCAN displacements of hydrogen in our DFT code, 3 runs (209 atoms): 231 to 271 s each on 16 vCPUs (AMD EPYC, Intel Xeon)."]}